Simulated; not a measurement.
{"step": "CH3CO* → CH3* + CO*", "face": "Ru(10-15)", "about": "Part of a network of reactions for the thermal atomic layer deposition of Ru on itself. The slab was cut from the crystal at rev-vdW-DF2's lattice (a = 2.711, c = 4.276 Å), and is 7.2 Å thick, with its lowest 50% of atoms held. It has narrow (0001) terraces, between steps of both close-packed sorts. In rev-vdW-DF2's tests of this slab with Cl, CO and an adatom, a finer k-mesh than the energies' moved an energy of adsorption by up to 0.01 eV (0.6%), a wider cell (where the site was the same) by 0.01 eV (0.6%), and more held layers by 0.13 eV (7.0%), where the percentages are of those energies' mean size.", "method": "Plane-wave PAW DFT in our DFT code. rev-vdW-DF2 made the structures and vibrations, from starts that learned potentials proposed, and r²SCAN+rVV10, optB88-vdW and RPBE are single points on those structures. optB88-vdW is close kin to rev-vdW-DF2, so their agreement shows little, and RPBE has no dispersion, so it binds large fragments too weakly. A star marks what is adsorbed. Each fragment is alone in its cell on a clean face, where a film that grows is crowded and rough. Energies are electronic, with no zero-point energy unless they say so. The slab is Ru80, with its lowest 40 atoms held, in a cell of 1.35 nm² by 25 Å, with a dipole correction. Its k-mesh is 2×2 shifted for structures and 3×3 for energies, which are extrapolated from a Gaussian smearing of 0.2 eV. Each energy had a search for lower electronic states. rev-vdW-DF2's also tested for a magnet, and the other methods have spin only where it found one. Wavenumbers are with the slab held still, so by the reduced mass the stretch of a bond to one of its atoms is too low, by up to about half where that atom is much the lighter. Reactants and products are each at their lowest found, and apart, from runs that aren't among those timed here. Atoms count as bonded within 1.22 times the sum of their covalent radii plus 0.1 Å, and hollows of different stacking aren't told apart.", "search": "The learned potential PET-MAD began 18 scans and 40 guesses with the bonds half made, and refined the lowest, which it also tried at 24 other places. Another learned potential climbed from 32 copies of the lowest tops. DFT tried 4 of the lowest paths, and a lower one may exist. Moves between sites and conformers are taken to be faster than the step. One calculator jumped between all these structures, which is the likely cause of any warning on its trajectory's energy.", "known_errors": ["Against 15 barriers of small molecules on Ru, Rh, Ir and NiAl, derived from measurements (three are those of functionals that match molecular beams, one of them RPBE), the mean absolute error was 0.41 eV (46% of the mean size) in rev-vdW-DF2, 0.50 (55%) in r²SCAN+rVV10, 0.35 (39%) in optB88-vdW and 0.16 (18%) in RPBE. On average rev-vdW-DF2 put the 7 from the gas 0.56 eV (77%) too low, the 5 splittings on the surface 0.29 eV (31%) too low and the 3 recombinations 0.28 eV (22%) too high. In rev-vdW-DF2, 29 differences between them of over 0.2 eV (0.87 on average) were 58% off, and 86% had the right sign. So rev-vdW-DF2 missed our pass mark (0.2 eV and 25%, with differences under 50% off and 85% right in sign). RPBE met it. Trends between faces are barely tested. No measured case had a halogen, a precursor or a large ligand, or was on Mo or a silicide.", "A random 162 steps were searched again on PET-MAD alone, about three times as hard and from another seed. In rev-vdW-DF2 its top was over 0.1 eV lower (about 14% of a typical barrier) in 24, and that much higher in 11. Only 10 of the lower ones were converged saddles that lead to the products, and those were at most 0.5 eV lower.", "As a test of the program alone, VASP made r²SCAN+rVV10 single points on the same structures for 1099 steps of smaller fragments without spin. Its barriers differed from our DFT code's by a mean 0.004 eV (0.6% of their mean size), and by at most 0.03."], "outcome": "The top is a saddle that was converged on DFT's forces, with a negative curvature along its mode. DFT relaxations from its two sides gave the structures before and after it. Those could stop at 0.05 eV/Å, so either may be a shelf and no true minimum.", "top_above_the_reactants_eV": {"rev-vdW-DF2": 0.73, "r²SCAN+rVV10": 0.7, "optB88-vdW": 0.72, "RPBE": 0.56, "range": "0.17 eV, 25% of their mean size (0.03 eV without RPBE)"}, "reaction_energy_eV": {"rev-vdW-DF2": -0.7, "r²SCAN+rVV10": -0.82, "optB88-vdW": -0.63, "RPBE": -0.57, "range": "0.25 eV, 37% of their mean size (0.19 eV without RPBE)", "signs": "agree"}, "rates": {"about": "By transition-state theory, at kT/h over the highest in free energy of the top and the two sides, with no tunnelling, diffusion or count of equivalent paths. Where two fragments meet, a constant is per site, and is to be multiplied by both coverages. The adsorbate's atoms vibrate harmonically on a rigid slab, with imaginary modes and those under 50 cm⁻¹ raised to that, which understates the entropy of what is loosely bound.", "°C": [200, 300, 400], "forward": {"rev-vdW-DF2_zero_point_change_to_the_top_eV": -0.07, "rev-vdW-DF2_prefactor_over_the_top_at_300_°C_per_s": "4.7e+13", "log10_rate_constant_per_s": {"rev-vdW-DF2": [6.5, 7.8, 8.8], "r²SCAN+rVV10": [6.9, 8.1, 9.0], "optB88-vdW": [6.6, 7.9, 8.9], "RPBE": [8.3, 9.3, 10.1], "range": [1.8, 1.5, 1.3], "range_without_RPBE": [0.4, 0.3, 0.2]}}, "backward": {"rev-vdW-DF2_zero_point_change_to_the_top_eV": 0.06, "rev-vdW-DF2_prefactor_over_the_top_at_300_°C_per_s": "3.3e+13", "log10_rate_constant_per_s": {"rev-vdW-DF2": [-2.3, 0.5, 2.4], "r²SCAN+rVV10": [-3.3, -0.3, 1.7], "optB88-vdW": [-1.5, 1.2, 3.0], "RPBE": [0.9, 3.1, 4.7], "range": [4.2, 3.4, 3.0], "range_without_RPBE": [1.8, 1.5, 1.3]}}}, "in_rev-vdW-DF2": {"apart": {"CH3CO*": "C to 2 Ru; O to 2 Ru", "CH3*": "C to 2 Ru; H to 1 Ru", "CO*": "C to 3 Ru; O to 2 Ru"}, "along_the_path": {"before": {"eV_against_the_top_on_the_structures_mesh": -0.72, "parting_C1–C5_Å": 1.5, "bonded": "C to 1 Ru; O to 1 Ru"}, "top": {"eV_against_the_top_on_the_structures_mesh": 0.0, "parting_C1–C5_Å": 1.9, "bonded": "C to 1 Ru; C to 2 Ru"}, "after": {"eV_against_the_top_on_the_structures_mesh": -1.2, "parting_C1–C5_Å": 3.02, "bonded": "C to 2 Ru; H to 1 Ru; C to 3 Ru"}}, "at_the_top": {"bonds_to_the_slab_Å": {"C1–Ru(s)": [2.32], "C5–Ru(s)": [1.88, 2.28]}, "own_bonds_Å": {"C1–H2": 1.09, "C1–H3": 1.09, "C1–H4": 1.1, "C1–C5": 1.9, "C5–O6": 1.21}, "bader_charge_e": -0.43, "bader_charges_e": {"C1": -0.17, "H2": 0.05, "H3": 0.05, "H4": 0.05, "C5": 0.68, "O6": -1.1}, "work_function_eV": {"clean": 4.87, "with_it": 4.84}, "d_band_centre_of_the_bonded_atoms_when_clean_eV": -1.32, "largest_move_of_a_slab_atom_Å": 0.13, "wavenumbers_cm-1": "408i 63 77 119 171 290 337 371 482 794 815 1167 1376 1383 1670 2925 3026 3085", "structure_Å": "C1 0.00 0.00 2.01; H2 0.57 -0.24 2.91; H3 -0.85 0.66 2.22; H4 -0.38 -0.92 1.55; C5 1.16 1.38 1.43; O6 1.31 2.29 2.21; Ru(s) 1.09 0.21 -0.03; Ru(s) 0.82 3.02 -0.11"}}, "run_times": ["a search for a fragment's poses with the learned potential PET-MAD (86 atoms): 494 s on 16 vCPUs (AMD EPYC).", "a search for a step's saddles with the learned potential PET-MAD (86 atoms): 1,094 s on 16 vCPUs (Intel Xeon).", "rev-vdW-DF2 search for a saddle and its ends in our DFT code, with the learned potential PET-MAD choosing the steps, 2 runs (86 atoms): 698 to 1,285 s each on 16 vCPUs (AMD EPYC).", "rev-vdW-DF2 relaxation of a slab in our DFT code (80 atoms): 45 s on 16 vCPUs (AMD EPYC).", "rev-vdW-DF2 single point on a slab in our DFT code, with a search for lower electronic states, 3 runs (80 to 86 atoms): 31 to 535 s each on 16 vCPUs (AMD EPYC).", "r²SCAN+rVV10 single point on a slab in our DFT code, with a search for lower electronic states, 2 runs (80 to 86 atoms): 170 to 748 s each on 16 vCPUs (AMD EPYC, Intel Xeon).", "optB88-vdW single point on a slab in our DFT code, with a search for lower electronic states, 2 runs (80 to 86 atoms): 45 to 265 s each on 16 vCPUs (AMD EPYC, Intel Xeon).", "RPBE single point on a slab in our DFT code, with a search for lower electronic states, 2 runs (80 to 86 atoms): 39 to 73 s each on 16 vCPUs (AMD EPYC, Intel Xeon).", "searches for saddles and their ends with a learned potential, and not DFT (86 atoms): 18 s on one shared H100.", "rev-vdW-DF2 force constants of an adsorbate by finite differences in our DFT code (86 atoms): 1,868 s on 16 vCPUs (Intel Xeon)."]}